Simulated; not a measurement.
{"formula": "Ga2GeO4F2", "space_group": "Pnma", "property": "relaxed structure and formation energy", "method": {"name": "r²SCAN", "program": "dft", "known_error": "On oxides and halides in our tests, it missed measured formation enthalpies by 0.07 eV per atom and volumes by 1% on average. Its competing phases and elements may have used any of our builds. Put on one zero, their energies agreed within 0.13 meV per atom in nine of ten, but about one magnetic run in fifty ended in another state."}, "notes": ["A learned potential took the relaxation's first steps, and DFT finished it. No distortion of lower symmetry was looked for, except any that an order of spins or orbitals brings, so the crystal may be unstable against one.", "The hull is built from a list of measured and predicted phases of these elements, in the same method. Most of those were relaxed by a learned potential and then loosely by DFT, which in a few left the potential's cell as it was.", "A label such as O1 counts that element's sites, in the structure's order.", "Our list of phases has no other structure of this formula, so none was compared.", "The gap in r²SCAN is typically 20 to 30% too narrow, by our tests."], "structure": {"cell": {"a": 9.227, "b": 8.778, "c": 4.855}, "sites": [["Ga", "8d", 0.1292, 0.0833, 0.0976], ["Ge", "4c", 0.4383, 0.25, 0.898], ["O", "4c", 0.0289, 0.25, 0.2835], ["O", "4c", 0.2493, 0.25, 0.9553], ["O", "8d", 0.0084, 0.5866, 0.2131], ["F", "8d", 0.25, 0.5611, 0.9136]], "relaxed_in": "r²SCAN", "before_relaxation": {"source": "a guess, made by putting other elements into another crystal's structure, and relaxing or resizing it with learned potentials", "space_group": "Pnma", "cell": {"a": 9.229, "b": 8.798, "c": 4.861}, "sites": [["Ga", "8d", 0.129, 0.0832, 0.0971], ["Ge", "4c", 0.4379, 0.25, 0.8977], ["O", "4c", 0.0294, 0.25, 0.2847], ["O", "4c", 0.2488, 0.25, 0.9551], ["O", "8d", 0.0086, 0.5865, 0.2138], ["F", "8d", 0.2483, 0.5613, 0.91]]}}, "values": {"formation_energy_eV_per_atom": -2.279, "energy_above_hull_meV_per_atom": 0, "cohesive_energy_eV_per_atom": 4.8, "band_gap_eV": 3.83, "gap_is_direct": true, "least_direct_gap_eV": 3.83, "density_g_per_cm3": 5.3, "volume_Å3_per_atom": 10.92, "magnetic_order": "none", "dimensions_of_bonding": 3, "is_polar": false, "nearest_neighbours_Å": {"Ge–O": 1.76, "Ga–F": 1.91}, "neighbours": {"Ga": "2 F at 1.91 Å and 4 O at 1.94 to 1.97 Å [GaF₂O₄ octahedron, angles 82 to 100°]", "Ge": "4 O (3 at 1.76 and 1 at 1.77 Å) [GeO₄ tetrahedron]", "O1": "1 Ge at 1.76 Å and 2 Ga at 1.95 Å", "O2": "1 Ge at 1.77 Å and 2 Ga at 1.96 Å", "O3": "1 Ge at 1.76 Å and 2 Ga at 1.94 and 1.97 Å", "F": "2 Ga at 1.91 Å (142° apart)"}, "shortest_distances_of_other_pairs_Å": {"Ga–Ga": 2.93, "Ga–Ge": 3.32}, "lowest_mixture_of_other_formulas": [{"formula": "Ga2O3", "space_group": "C2/m", "share_of_atoms": 0.37, "formation_energy_eV_per_atom": -2.087, "structure_is_from": "the Materials Project"}, {"formula": "GeO2", "space_group": "P4_2/mnm", "share_of_atoms": 0.333, "formation_energy_eV_per_atom": -1.818, "structure_is_from": "the Materials Project"}, {"formula": "GaF3", "space_group": "R-3c", "share_of_atoms": 0.296, "formation_energy_eV_per_atom": -2.903, "structure_is_from": "the Materials Project"}], "energy_above_that_mixture_meV_per_atom": -40}, "notes_on_the_results": {"notes": ["Through its 4 O and 2 F, Ga shares edges with 2 Ga, and corners with 2 Ga (Ga–F–Ga 142°) and 4 Ge. Through its 4 O, Ge shares corners with 8 Ga.", "The formation energy is relative to α-Ga, diamond Ge, O₂ molecules and F₂ molecules.", "The relaxed crystal is itself among the listed phases, one built by analogy with a form of Al₂GeO₄F₂.", "No moments survive from a start with parallel spins.", "The band gap is direct, at Γ."]}, "run_times": {"relaxation_and_ground_state": ["The learned potential PET-MAD, first guess at the structure, which DFT may not use (36 atoms): 17 s on 4 vCPUs (Intel Xeon).", "r²SCAN single point (36 atoms, 24 k-points, spin-polarised): 32 s on 4 vCPUs (AMD EPYC).", "r²SCAN single point (36 atoms, 108 k-points): 12 s on 16 vCPUs (AMD EPYC).", "r²SCAN relaxation (36 atoms, 24 k-points, 5 steps): 10 s on 16 vCPUs (AMD EPYC).", "r²SCAN single point with band energies (36 atoms, 24 k-points, bands at 54 k-points): 15 s on 16 vCPUs (AMD EPYC).", "r²SCAN single point with band energies (36 atoms, 24 k-points, bands at 4 k-points): 19 s on 4 vCPUs (AMD EPYC).", "Together these used 14 vCPU-minutes."]}}